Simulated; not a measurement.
{"formula": "NaTaO3", "space_group": "Pnma", "property": "band gap", "method": {"name": "HSE06, without phonons or spin–orbit coupling, but for the values that name the coupling", "program": "dft"}, "notes": ["The change that spin–orbit coupling makes to the gap is from HSE06 made self-consistent with it."], "structure": {"cell": {"a": 5.522, "b": 7.77, "c": 5.455}, "sites": [["Na", "4c", 0.0258, 0.25, 0.5047], ["Ta", "4a", 0, 0, 0], ["O", "4c", -0.0139, 0.25, 0.0693], ["O", "8d", 0.2129, 0.5355, 0.2881]], "relaxed_in": "r²SCAN", "starting_structure": "a measured one from the Crystallography Open Database"}, "values": {"band_gap_eV": 4.21, "gap_type": "direct", "valence_top_at": "Γ", "conduction_bottom_at": "Γ", "least_direct_gap_eV": 4.21, "band_gap_with_spin_orbit_eV": 4.11, "least_direct_gap_with_spin_orbit_eV": 4.11}, "measured": ["The measured optical gap is 4 eV, at room temperature, from the onset of optical absorption, taken here to be of the form with space group Pnma (quoted by Berger and Neaton, Physical Review B, 2012).", "A measured optical gap includes the effect of vibrations, which usually narrow it, by as much as 1 eV in the widest gaps. The exciton's binding lowers it too, and only some calculations include that. It can lie above a calculated one where the gap is indirect or forbidden, or where it is read from a Tauc plot, which depends on the kind of transition that is assumed.", "Measured: band gap 4.0 eV (perovskite, approximate).", "Measured: band gap 4.0 eV (orthorhombic perovskite).", "Measured: band gap 4.0 eV (perovskite, powder, diffuse reflectance).", "Measured: band gap 4.1 eV (orthorhombic, direct)."], "ground_state": {"method": "r²SCAN", "program": "dft", "energy_above_hull_meV_per_atom": 0, "band_gap_eV": 3.23, "band_gap_with_spin_orbit_eV": 3.12, "magnetic_order": "none"}, "notes_on_the_results": {"on_the_method": {"known_error": "In our tests on 35 oxides of early transition metals to which it gave over 4 eV, HSE06's gap was always wider than the measured one, mostly an edge of absorption, by 1.0 eV on average."}}, "run_times": {"this_property": ["HSE06 single point with band energies, 2 runs (20 atoms): 12 s (3×3×3 k-mesh, bands at 1 k-point) and 30 s (24 k-points, bands at 8 k-points) on 16 vCPUs.", "HSE06+SOC single point with band energies (20 atoms, 3×3×3 k-mesh, bands at 1 k-point): 69 s on 32 vCPUs (AMD EPYC).", "Together these used 48 vCPU-minutes."]}}